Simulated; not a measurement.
{"formula": "VPdPt2", "space_group": "I4/mmm", "property": "magnetocrystalline anisotropy and orbital moments", "method": {"name": "r²SCAN with spin–orbit coupling, in the projected form, by second variation, summed by tetrahedra", "program": "dft", "known_error": "On 20 ferromagnetic metals in our tests, given their measured structures and orders, it had the measured easy direction for 16 and the anisotropy constant within a factor of two for 10, but another order can reverse its sign. r²SCAN has no unique form for spins that can tilt. On 60 random magnets with small cells, in the DFT code but with smearing, older PAW data and coarser k-meshes, the spin–orbit part in its multicollinear form, which we trust less, differed from the projected form's by a median of 21%, and had the other sign for 6. In the projected form, second variation came within 10% of self-consistent runs for 56 of the 58 of those that had both."}, "notes": ["With so heavy an element, second variation can be a third off a self-consistent result.", "The anisotropy is for 0 K, and includes the dipolar energy. We haven't tested the orbital moments against measurements.", "The remaining notes are on the crystal's structure and ground state.", "r²SCAN can give a metal moments that are too large, or that the real one lacks, and can choose the wrong order."], "structure": {"cell": {"a": 3.865, "c": 7.817}, "sites": [["V", "2a", 0, 0, 0], ["Pd", "2b", 0, 0, 0.5], ["Pt", "4d", 0, 0.5, 0.25]], "relaxed_in": "r²SCAN", "starting_structure": "a calculated one from the Open Quantum Materials Database"}, "values": {"anisotropy_constant_MJ_per_m3": 0.53, "anisotropy_energy_meV_per_magnetic_atom": 0.19, "easy_axis": "[110]", "hard_axis": "c", "direction_is_clear_of_the_k_point_error": true, "orbital_moments_μB": {"spins along [110]": {"V": 0.024, "Pd": 0.009}, "spins along [1 −1 0]": {"V": 0.056, "Pd": -0.012}}}, "ground_state": {"method": "r²SCAN", "program": "dft", "energy_above_hull_meV_per_atom": 0, "magnetic_order": "antiferromagnetic"}, "notes_on_the_results": {"notes": ["In the calculated order, spins are opposed in all of the V–V pairs at 3.87 Å and in half at 4.77 Å. The real crystal's pattern can be another.", "Spin–orbit coupling is added to the collinear state by second variation. In r²SCAN the spin moments within atomic spheres are V ±1.39, Pd ±0.10 μB.", "The easiest direction is [110]. Spins along [1 −1 0] cost 0.194 meV per magnetic atom more, and along c, the hardest, 0.381. The barrier between the first two is K = 0.53 MJ/m³, to within about 0.10 from the k-points and how they are summed. The order has less symmetry than the crystal, and this is for the domain whose spins are reversed by the shortest step along [1 −1 1] and kept by that along [111].", "In meV per magnetic atom, the energy along [1 −1 0] less that along [110] is made of +0.158 from spin–orbit coupling in second variation with smearing, +0.031 from removing the smearing and +0.006 from the dipolar fields between the atoms (without a sample's shape). Half the change in each element's spin–orbit energy is V +0.107, Pd −0.290, Pt +0.349. That splits what two elements cause together equally between them, and would add up to the first part if second order were exact.", "Orbital moments are means over a site's atoms, projected on orthogonalised (Löwdin) atomic orbitals, in second variation, and positive where parallel to the atom's spin.", "The dipolar part is summed over the spin density of the run without spin–orbit coupling. It leaves out each atom's field on itself, taking an atom to be all the points that lie nearest to it.", "In its projected form, r²SCAN sees the spin density only along the direction that is being tested, so a tilt of the spins away from that direction has no exchange field.", "The finest k-mesh has 10,368 points. The directions' energies are summed on it by tetrahedra, which have no smearing but converge more slowly with the k-mesh. The density, the spin and orbital moments and the elements' shares have a Gaussian smearing of 0.1 eV. The PAW data and the cutoff, of 627 eV, are the defaults of the DFT code."]}, "run_times": {"this_property": ["r²SCAN single point (8 atoms, 384 k-points, spin-polarised): 34 s on 4 vCPUs (Intel Xeon).", "NumPy and SciPy, dipolar sum over the spin density: 4 s on 4 vCPUs (Intel Xeon).", "r²SCAN single point with force-theorem magnetic anisotropy, continued from the converged state, 2 runs (8 atoms, 384 k-points, spin-polarised): 5.2 min (3,072-point k-mesh for the non-self-consistent bands) and 13 min (10,368-point k-mesh for the non-self-consistent bands) on 4 vCPUs (Intel Xeon).", "Together these used 74 vCPU-minutes."]}}